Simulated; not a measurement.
{"formula": "URuSn", "space_group": "P-62m", "property": "Mössbauer parameters", "of": {"nucleus": "119Sn"}, "method": {"name": "r²SCAN", "program": "dft", "known_error": "In our tests its isomer shifts missed 27 measured ones by 0.12 mm/s on average, and its splittings were typically a quarter off, and too large for tin(II)."}, "notes": ["The parameters are for atoms at rest. Velocities are for the γ ray of 23.87 keV. The splitting has the sign of eQVzz, for the excited level's tabulated quadrupole moment Q of −132 mb (Stone, IAEA, INDC(NDS)-0833, 2021).", "The hyperfine field rests on the calculated magnetic order, leaves out its orbital and dipolar parts, and isn't given as a value. At Sb in Pd₂MnSb it was 15% too large (Phys. Rev. C 13, OSTI 7362589).", "The isomer shift is against CaSnO₃ or SnO₂, from the density at the nucleus by a straight line that is fitted to the measured shifts of 27 sites. How well it ranks similar crystals hasn't been tested.", "Spin–orbit coupling is left out, which can move the gradients at and beside U and Sn. In our tests it moved some heavy elements' by next to nothing, and Bi's in Bi₂Se₃ by over half.", "The gradients are those of the magnetic state, whose order, uneven filling of the orbitals or slight distortion can give a site a gradient or an asymmetry that the structure's symmetry forbids.", "A range runs over a site's atoms, which the magnetic state makes differ.", "The remaining notes are on the crystal's structure and ground state.", "A partly filled 5f shell has several states in r²SCAN, and a calculation can end in one that is up to 0.1 eV per atom above the lowest, with another gap and another ranking of the magnetic orders. In our tests, r²SCAN's volumes for metals with moments on uranium ran from 4% too small to 7% too large.", "DFT can miss strong correlation in the 5f bands of uranium, so the real states at the Fermi level may be quite different.", "r²SCAN can give a metal moments that are too large, or that the real one lacks, and can choose the wrong order."], "caution": "The crystal's structure or ground state is in some doubt; see the notes after the results.", "values": {"sites": {"Sn": {"isomer_shift_mm_per_s": 1.69, "quadrupole_splitting_mm_per_s": {"from": 0.63, "to": 0.74}, "Vzz_1e21_V_per_m2": {"from": -8.86, "to": -7.1}, "asymmetry": {"from": 0.12, "to": 0.62}, "Vzz_axis": "along c", "contact_hyperfine_field_T": null}}}, "structure": {"cell": {"a": 7.34, "c": 4.022}, "sites": [["U", "3f", 0.4183, 0, 0], ["Ru", "1a", 0, 0, 0], ["Ru", "2d", "1/3", "2/3", 0.5], ["Sn", "3g", 0.7489, 0, 0.5]], "relaxed_in": "r²SCAN", "starting_structure": "a calculated one from the Materials Project"}, "ground_state": {"method": "r²SCAN", "program": "dft", "energy_above_hull_meV_per_atom": 0, "magnetic_order": "antiferromagnetic"}, "notes_on_the_results": {"notes": ["At Sn the calculation gives a contact hyperfine field of zero.", "By Löwdin's projections, Sn's valence shell holds 1.21 s and 2.66 p electrons, of which the p orbital along the axis of Vzz holds 0.94 electrons, and the two across it 0.86 each on average. These counts move charge from anions to cations, so they compare only between sites with like neighbours, and to about 0.03 electron. In our tests an imbalance of under 0.2 electron followed the gradient poorly. In a few test crystals an s electron was worth about +3.6 mm/s of shift, and a p electron −0.4.", "The remaining notes are on the crystal's structure and ground state.", "The ground state's moments on uranium are the spins alone, without the orbital moments that spin–orbit coupling brings. The real moments on uranium, and their order, may be quite different, and in many such metals they vanish.", "In its magnetic order, a distortion strains the crystal by up to 0.8% and shifts atoms by up to 0.04 Å, which is averaged out in the structure that is given."]}, "run_times": {"this_property": ["r²SCAN single point with electric field gradients, 2 runs (18 atoms, spin-polarised): 2.8 min (245 k-points) and 6.0 min (576 k-points) on 16 vCPUs (AMD EPYC).", "r²SCAN single point (18 atoms, 245 k-points, spin-polarised): 2.5 min on 16 vCPUs (AMD EPYC).", "Together these used 3.0 vCPU-hours."]}}